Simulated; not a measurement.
{"formula": "LaBi3Se6", "space_group": "P2_1/m", "property": "point defect", "of": {"defect": "Pr on La's site"}, "method": {"name": "HSE06 supercell at one k-point, with the atoms held where r²SCAN+rVV10 left them after a search in PBEsol, and corrected for its size, with the 4f electrons of Pr held in the core, as many as Pr³⁺ has", "program": "VASP 6.6.1, with our DFT code for the band gap and the permittivities, and pydefect 0.10.1 for the correction", "known_error": "This sort of defect wasn't checked systematically, but donors' levels deeper than 0.1 eV were 0.3 eV from measured ones on average, and anion vacancies' 0.5 eV; any level at which the 4f shell of Pr gains or loses an electron is missing, and so is any charge that needs one."}, "notes": ["Charges from +2 to −2 were calculated, in a supercell of 60 atoms whose images lie 12.1 Å apart. There, at one mean-value k-point, away from Γ, VASP relaxed 16 defect structures with PBEsol, and then, with r²SCAN+rVV10, the best at each charge that the defect held. A relaxation stops, often at its first step in the second functional, once it is predicted to gain under 4 meV more in the first or 8 meV in the second, and that gain is counted. One that runs out of steps may have up to 50 meV left. The size correction (after Kumagai and Oba) uses a static permittivity of 24 to 43 by axis.", "The 4f electrons of Pr are held in the core, so any band edge, level or trapping that they would bring is left out.", "An electron that might trap itself beside it wasn't sought. This Pr has no valence electron left to give once the defect's charge is 0, so at +2 the further holes are on the host's atoms. Only the nearest neighbours are listed, so longer bonds may be left out.", "The remaining notes are on the crystal's structure and ground state.", "Without spin–orbit coupling, the gap in r²SCAN+rVV10 of a compound of Pb, Bi or Po can be far wider than the real one, as it is in PbTe and Bi₂Te₃.", "With spin–orbit coupling a gap in r²SCAN+rVV10 is usually too narrow, so it needn't be nearer the real one than the gap without."], "caution": "Some of these results are doubtful; see the notes after them.", "values": {"host_band_gap_eV": 1.57, "stable_charges": null, "transition_levels": [{"charges": "+2/0", "above_valence_band_eV": null, "below_conduction_band_eV": null}]}, "structure": {"cell": {"a": 12.213, "b": 4.164, "c": 12.117, "beta": 108.36}, "sites": [["La", "2e", 0.1918, 0.25, 0.0419], ["Bi", "2e", 0.3385, 0.25, 0.4434], ["Bi", "2e", 0.5978, 0.25, 0.1505], ["Bi", "2e", 0.9711, 0.25, 0.6905], ["Se", "2e", 0.1193, 0.25, 0.4758], ["Se", "2e", 0.2439, 0.25, 0.8015], ["Se", "2e", 0.5723, 0.25, 0.3958], ["Se", "2e", 0.6065, 0.25, 0.9229], ["Se", "2e", 0.7701, 0.25, 0.7508], ["Se", "2e", 0.9669, 0.25, 0.1111]], "relaxed_in": "r²SCAN+rVV10", "starting_structure": "a calculated one from the Alexandria database"}, "ground_state": {"method": "r²SCAN+rVV10", "program": "our DFT code", "energy_above_hull_meV_per_atom": 3, "magnetic_order": "none"}, "notes_on_the_results": {"notes": ["VASP then ran HSE06 on two of the defect's structures and on the perfect cell, with the atoms held. Those are the states that were stable in r²SCAN or might become so, and the hybrid hasn't tested any other charge. The valence-band top is the perfect cell's highest level, moved by r²SCAN's step from its k-point to the true top, and the gap of 1.6 eV is HSE06's by our DFT code. These values leave out spin–orbit coupling, which narrows the ground state's gap by 0.72 eV.", "As the Fermi level rises through the gap, the defect's charge seems to go from +2 to 0. (+2/0) isn't settled: at a charge of +1, its electron might trap itself in so polar a crystal, and no distortion that would trap it was calculated. Whatever that state's energy, the charges +2 and 0 cross 0.07 eV above the valence-band top and 1.50 eV below the conduction-band bottom. The charge of 0 may not be stable at all, since the state at a charge of +1 may lie lower. No negative state was found to be stable in the gap.", "Counting from the valence-band top, the study from r²SCAN+rVV10's energies, in the same gap, has no level in the gap.", "At a charge of 0, it has 8 Se at 3.03 to 3.17 Å, where La had 8 Se at 3.04 to 3.18 Å. At a charge of +2, it has 8 Se at 2.96 to 3.21 Å, where La had 8 Se at 3.04 to 3.18 Å, and lies 0.4 Å off the site, and two Se have formed a bond of 2.44 Å.", "The remaining notes are on the crystal's structure and ground state.", "The ground state's band edges weren't searched for again with spin–orbit coupling, so its gap with that may be too wide."]}, "run_times": {"this_property": ["Our DFT code, r²SCAN single point (20 atoms, 18 k-points): 16 s on 4 vCPUs (AMD EPYC).", "Our DFT code, r²SCAN single point (20 atoms, 81 k-points): 19 s on 16 vCPUs (Intel Xeon).", "Our DFT code, r²SCAN single point with band energies, 2 runs (20 atoms, 18 k-points): 16 s (bands at 34 k-points) and 33 s (bands at 67 k-points) on 16 vCPUs (AMD EPYC).", "Our DFT code, r²SCAN single point with band energies, 2 runs (20 atoms): 26 s (18 k-points, bands at 11 k-points) and 33 s (36 k-points, bands at 4 k-points) on 4 vCPUs (AMD EPYC).", "Our DFT code, HSE06 single point with band energies (20 atoms, 36 k-points, bands at 4 k-points): 94 min on 32 vCPUs (AMD EPYC).", "Our DFT code, r²SCAN DFPT Γ-point phonons, permittivity and Born charges with their ground state (20 atoms, 48 k-points, further k-points of its own for the field's response): 6.4 min on 16 vCPUs (AMD EPYC).", "pydefect, finite-size charge corrections, 15 runs: 2 to 3 s each on 4 vCPUs (AMD EPYC), summing to 36 s.", "Its runs, timed or not, include those on the perfect crystal, and the semilocal search for the defect's structures."]}}